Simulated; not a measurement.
{"formula": "HgBe2In2Cl6", "space_group": "P-1", "property": "Bader charges", "method": {"name": "r²SCAN+rVV10, with Bader's analysis of the density", "program": "our DFT code", "known_error": "In our tests on over 100 crystals, our DFT code's and VASP's mean charges of an element differed by 0.01 e in the median, and by about 0.3 e at most, in perchlorates, where our DFT code's match a calculation with all the electrons."}, "notes": ["Sites are numbered by element in the order of the structure's list, and are given only where an element's atoms differ by 0.05 e or more.", "A Bader charge is not an oxidation state: in a salt it's usually smaller, and in an alloy it also counts how the atoms share the space.", "Our own script averages the atoms' charges, and gives any maximum of the density on a bond between two like atoms of a non-metal or metalloid to those atoms.", "The values leave out spin–orbit coupling.", "The remaining notes are on the crystal's structure and ground state.", "The gap of a halide in r²SCAN+rVV10 is typically 25 to 35% too narrow, by our tests."], "caution": "The crystal's structure or ground state is in some doubt; see the notes after the results.", "structure": {"cell": {"a": 6.574, "b": 8.643, "c": 6.2, "alpha": 82.99, "beta": 79.62, "gamma": 52.08}, "sites": [["Hg", "1a", 0, 0, 0], ["Be", "2i", 0.2827, 0.1607, 0.4198], ["In", "2i", 0.2638, 0.5885, 0.839], ["Cl", "2i", -0.0707, 0.3272, 0.5878], ["Cl", "2i", 0.2752, 0.244, 0.104], ["Cl", "2i", 0.5677, 0.1356, 0.5484]], "relaxed_in": "r²SCAN+rVV10", "starting_structure": "a calculated one from the Alexandria database"}, "values": {"mean_charges_e": {"Hg": 0.03, "Be": 1.72, "In": 0.78, "Cl": -0.84}, "charges_of_unlike_sites_e": {"Cl1": -0.83, "Cl2": -0.81, "Cl3": -0.87}, "mean_basin_volumes_Å3": {"Hg": 35.5, "Be": 1.8, "In": 28.0, "Cl": 29.7}}, "ground_state": {"method": "r²SCAN+rVV10", "program": "our DFT code", "energy_above_hull_meV_per_atom": 42, "magnetic_order": "none"}, "notes_on_the_results": {"notes": ["The remaining notes are on the crystal's structure and ground state.", "The crystal's relaxation moved far from the starting structure."]}, "run_times": {"this_property": ["Our DFT code, r²SCAN+rVV10 single point with Bader charges (11 atoms, 144 k-points): 55 s on 16 vCPUs (Intel Xeon)."]}}